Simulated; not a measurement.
{"formula": "Y8P3S4", "space_group": "C2/m", "property": "electric field gradients and quadrupole couplings", "method": {"name": "r²SCAN", "program": "dft", "known_error": "In our tests on 74 crystals, 83 quadrupole couplings of various elements lay typically 10% from the measured ones, and within 25% four times in five, though small ones can be far off."}, "notes": ["The gradients are for atoms at rest. Vzz is the tensor's principal value of largest size. A coupling is the size of eQVzz/h, for the isotope's tabulated quadrupole moment Q (Stone, IAEA, INDC(NDS)-0833, 2021). A site's number counts its element's sites in the structure's order."], "caution": "Some of these results are doubtful; see the notes after them.", "values": {"sites": {"Y1": {"Vzz_1e21_V_per_m2": -4.43, "asymmetry": 0.93}, "Y2": {"Vzz_1e21_V_per_m2": -6.74, "asymmetry": 0.07}, "Y3": {"Vzz_1e21_V_per_m2": 5.5, "asymmetry": 0.92}, "Y4": {"Vzz_1e21_V_per_m2": -3.22, "asymmetry": 0.03}, "P1": {"Vzz_1e21_V_per_m2": 0.59, "asymmetry": 0.28}, "P2": {"Vzz_1e21_V_per_m2": -0.47, "asymmetry": 0.72}, "S1": {"Vzz_1e21_V_per_m2": 0.48, "asymmetry": 0.9, "Vzz_axis": "towards a neighbouring Y", "isotope": "33S", "quadrupole_coupling_size_MHz": 0.798, "highest_NQR_line_MHz": 0.45}, "S2": {"Vzz_1e21_V_per_m2": 0.58, "asymmetry": 0.78, "Vzz_axis": "at 23° to its shortest bond (to Y)", "isotope": "33S", "quadrupole_coupling_size_MHz": 0.972, "highest_NQR_line_MHz": 0.533}, "S3": {"Vzz_1e21_V_per_m2": 0.67, "asymmetry": 0.95, "Vzz_axis": "at 71° to its shortest bond (to Y)", "isotope": "33S", "quadrupole_coupling_size_MHz": 1.12, "highest_NQR_line_MHz": 0.639}}}, "structure": {"cell": {"a": 11.105, "b": 11.134, "c": 7.862, "beta": 134.83}, "sites": [["Y", "4g", 0, 0.247, 0], ["Y", "4h", 0, 0.2522, 0.5], ["Y", "4i", 0.2474, 0, 0.4963], ["Y", "4i", 0.2513, 0, 0.007], ["P", "2a", 0, 0, 0], ["P", "4f", 0.25, 0.25, 0.5], ["S", "2b", 0, 0.5, 0], ["S", "2d", 0, 0.5, 0.5], ["S", "4e", 0.25, 0.25, 0]], "relaxed_in": "r²SCAN", "starting_structure": "a calculated one from the Alexandria database"}, "ground_state": {"method": "r²SCAN", "program": "dft", "energy_above_hull_meV_per_atom": 17, "magnetic_order": "none"}, "notes_on_the_results": {"notes": ["At S1, a coarser mesh of k-points changes the gradient by 7%.", "At S3, a coarser mesh of k-points changes the gradient by 7%.", "By Löwdin's projections, S1's p orbital along the axis of Vzz holds 1.58 electrons, and the two across it 1.59 each on average; S2's p orbital along the axis of Vzz holds 1.56 electrons, and the two across it 1.57 each on average; S3's p orbital along the axis of Vzz holds 1.58 electrons, and the two across it 1.58 each on average. These counts move charge from anions to cations, so they compare only between sites with like neighbours, and to about 0.03 electron. In our tests an imbalance of under 0.2 electron followed the gradient poorly.", "At Y1, Y2, Y3, Y4, P1 and P2, a coarser mesh of k-points may change the gradient by up to a quarter, or by 0.04 × 10²¹ V/m² where it is small.", "Where the asymmetry is near 1, Vzz's sign and axis say little."]}, "run_times": {"this_property": ["r²SCAN single point with electric field gradients, 2 runs (15 atoms): 14 s (300 k-points) and 19 s (8×8×8 k-mesh) on 16 vCPUs (AMD EPYC).", "r²SCAN single point (15 atoms, 300 k-points): 23 s on 16 vCPUs (AMD EPYC).", "Together these used 15 vCPU-minutes."]}}